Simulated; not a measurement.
{"material": "P4₂/nmc HfO₂(001) on P-6m2 WC(10-10)", "what": "A dielectric film's permittivity, and the inverse capacitance of its ideal interface, calculated in r²SCAN+rVV10", "check_against_measurements": "The interface capacitance from this method failed its check against measurements, so it is only an ideal, abrupt interface's and shouldn't be taken for a real device's. On six measured capacitors it did worse than guessing, being about 60 m²/F too low for two of amorphous Al₂O₃, for which sapphire stood in, and from 7 too low to 9 too high for the others. The permittivities were far better than guessing, but also missed the bars that were set beforehand: the static one through a few crystals with soft modes, and the electronic one narrowly.", "cell": {"method": "Both lattices are from r²SCAN+rVV10 in VASP, and the electrode is strained to fit the film. This is the pair's smallest fit, whose faces needn't be those that would grow. The learned potential PET-MAD, with D3's dispersion, relaxed 32 placings and chose the endings and how the two lie. r²SCAN+rVV10 in our DFT code then relaxed the stack to 0.01 eV/Å, within any symmetry that it nearly had, and with the electrode's last 3 Å held where that potential left it. The DFT runs have no spin. It wasn't searched for unstable modes, and nothing tests whether the two would react.", "film": {"bulk_lattice_lengths_A": [3.564, 3.564, 5.152], "atoms": 135, "thickness_between_outer_atoms_A": 22.7, "plane_at_the_interface_before_relaxing": "5 O"}, "electrode": {"bulk_lattice_lengths_A": [2.905, 2.905, 2.833], "atoms": 64, "thickness_between_outer_atoms_A": 8.5, "plane_at_the_interface_before_relaxing": "8 C", "strain_in_the_plane": "−0.5% and −3.0%"}, "shortest_distance_across": "1.45 Å, from the electrode's C to the film's O"}, "definitions": "The permittivity is along the film's normal. For a film of thickness t, 1/C per area is t/(ε ε₀) plus this one interface's inverse capacitance, and a capacitor's other interface adds its own. t counts from where the film would begin if all its atoms had the density of its middle, and each Å by which that plane is moved into the film adds 11.29/ε m²/F. A negative value only means that the film acts thinner than t. The added oxide thickness is the same quantity in Å of SiO₂. The electrode's imperfect screening is included. A small part of that, the Fermi level's rise within its bands, was worked out from its levels outside the program. Here t counts from 0.80 Å above the electrode's highest atom. Our DFT code's own output counts t from the input's dielectric_boundary, midway between the two sides, and lacks that small part, so it prints another value.", "with_relaxed_ions": {"method": "r²SCAN+rVV10, on 4×4 k-points with 0.15 eV of Gaussian smearing. A charged sheet over the film draws in 3×10¹² electrons per cm², and the values come from a straight line through the potential's change in the film. The ions relax in its field, at 0 K, with the film free along its normal and in shear but clamped in its plane. Constant forces cancel those that the first relaxation left.", "program": "Our DFT code (PAW, 500 eV)", "known_error": "The permittivity was a median of 4% from measurements at room temperature, on 39 crystals, but four of the five measured above 30 came out 18 to 110% too high. The inverse capacitance failed its check, and in trials on about 40 stacks a thicker film, a tighter relaxation or an electrode's finer k-mesh moved it by up to 0.8 m²/F, but for one that then fell into another structure.", "warnings": ["Some of these results are doubtful; see the notes after them."], "errors_from_the_lines_bend_and_any_leak_alone": {"permittivity": 0.4, "inverse_capacitance_m2_per_F": 0.2}, "static_permittivity": 16.4, "inverse_interface_capacitance_m2_per_F": -0.7, "added_oxide_thickness_A": -0.2, "notes_on_the_results": {"warnings": ["The gate stack's results may be inaccurate because the permittivity varies by 2.6% near the middle of the film. Use a thicker film of one material."]}}, "with_frozen_ions": {"method": "r²SCAN+rVV10, on 4×4 k-points with 0.15 eV of Gaussian smearing. A charged sheet over the film draws in 3×10¹² electrons per cm², and the values come from a straight line through the potential's change in the film. The ions are frozen.", "program": "Our DFT code (PAW, 500 eV)", "known_error": "The permittivity was 5% too high on average, against 36 measured crystals. This inverse capacitance wasn't compared with measurements. A k-mesh twice as fine moved it by up to 0.3 m²/F on ten electrodes. VASP repeated it within 0.5 on five of the six stacks that had a value in both codes.", "errors_from_the_lines_bend_and_any_leak_alone": {"permittivity": 0.02, "inverse_capacitance_m2_per_F": 0.1}, "electronic_permittivity": 4.45, "inverse_interface_capacitance_m2_per_F": -0.5, "added_oxide_thickness_A": -0.2}, "bulk_crystal": {"method": "The dielectric response of the film's bulk crystal in r²SCAN+rVV10, along the film's normal, at 0 K and in a fixed cell", "program": "our DFT code", "known_error": "Against measurements, the electronic value was 5% too high on average (41 crystals). The static one was a median of 5% off (43), but up to 60% too high where a mode is soft, and over three times too high in rutile.", "warnings": ["Some of these results are doubtful; see the notes after them."], "pressure_at_this_lattice_GPa": 1.3, "static_permittivity": 16.9, "electronic_permittivity": 4.48, "notes_on_the_results": {"warnings": ["The static dielectric tensor may be off by 0.2% because a polar mode is soft. Rerun with .accuracy('high') and without any SCF tolerance, then compare the two tensors."]}}, "structure": {"about": "As relaxed above. The first 135 atoms are the film's.", "cell_in_the_plane_A": [[3.564, 7.128], [-7.128, 3.564]], "symbols": "O Hf O O Hf O O Hf O O Hf O O Hf O O Hf O O Hf O O Hf O O Hf O O Hf O O Hf O O Hf O O Hf O O Hf O O Hf O O Hf O O Hf O O Hf O O Hf O O Hf O O Hf O O Hf O O Hf O O Hf O O Hf O O Hf O O Hf O O Hf O O Hf O O Hf O O Hf O O Hf O O Hf O O Hf O O Hf O O Hf O O Hf O O Hf O O Hf O O Hf O O Hf O O Hf O O Hf O O Hf O O Hf O W C W C W C W C W C W C W C W C W C W C W C W C W C W C W C W C W C W C W C W C W C W C W C W C W C W C W C W C W C W C W C W C", "positions_A": "-1.94 3.15 38.31; -1.94 4.93 37.38; -3.72 4.92 36.45; -1.94 3.11 35.71; -3.72 3.04 34.74; -3.72 4.83 33.75; -1.93 3.04 33.14; -1.94 4.82 32.13; -3.72 4.82 31.12; -1.94 3.03 30.55; -3.72 3.03 29.54; -3.72 4.81 28.51; -1.94 3.03 27.97; -1.95 4.81 26.94; -3.73 4.81 25.92; -1.95 3.02 25.37; -3.73 3.02 24.35; -3.76 4.80 23.33; -1.96 3.02 22.77; -1.91 4.79 21.72; -3.74 4.84 20.74; -1.94 3.09 20.14; -3.75 3.02 19.21; -3.50 4.78 18.16; -1.64 3.13 17.27; -1.80 4.98 16.52; -3.56 5.82 15.90; -1.94 6.71 38.31; -1.94 8.50 37.38; -3.72 8.49 36.45; -1.94 6.68 35.71; -3.72 6.60 34.74; -3.72 8.39 33.75; -1.93 6.60 33.14; -1.94 8.39 32.13; -3.72 8.38 31.12; -1.94 6.60 30.55; -3.72 6.59 29.54; -3.73 8.37 28.51; -1.94 6.59 27.96; -1.94 8.38 26.94; -3.73 8.37 25.91; -1.95 6.58 25.37; -3.73 6.58 24.35; -3.73 8.36 23.31; -1.96 6.57 22.76; -1.95 8.36 21.75; -3.73 8.33 20.69; -1.90 6.58 20.13; -3.74 6.53 19.24; -3.66 8.30 18.04; -1.63 6.77 17.50; -2.11 8.43 16.46; -4.01 9.37 15.64; -5.50 3.15 38.31; -5.50 4.93 37.38; -0.15 1.36 36.45; -5.50 3.11 35.71; 3.41 6.60 34.74; -0.15 1.26 33.75; -5.50 3.04 33.14; -5.51 4.82 32.14; -0.16 1.25 31.12; -5.51 3.03 30.56; -0.16 -0.54 29.54; -0.16 1.25 28.52; -5.51 3.03 27.97; -5.51 4.81 26.95; -0.16 1.24 25.93; -5.51 3.02 25.38; -0.16 -0.56 24.36; -0.17 1.24 23.36; -5.52 3.01 22.79; -5.52 4.81 21.80; -0.17 1.27 20.80; -5.53 3.03 20.19; -0.21 -0.56 19.17; -0.27 1.22 18.29; -5.34 2.98 17.56; -5.15 4.78 16.55; 0.17 1.15 15.85; 1.63 3.15 38.31; 1.63 4.93 37.38; -0.15 4.92 36.45; 1.63 3.11 35.71; -0.15 3.04 34.74; -0.15 4.83 33.75; -5.50 6.60 33.14; 1.62 4.82 32.14; -0.16 4.82 31.12; 1.62 3.03 30.56; -0.16 3.03 29.54; -0.16 4.81 28.51; 1.62 3.03 27.98; 1.62 4.81 26.95; -0.16 4.80 25.92; 1.62 3.02 25.40; -0.16 3.03 24.36; -0.18 4.80 23.32; 1.60 3.03 22.83; 1.62 4.80 21.77; -0.13 4.79 20.73; -5.50 6.58 20.26; -0.13 3.03 19.17; -0.03 4.82 18.13; -5.49 6.48 17.75; 1.67 4.69 16.76; 0.14 5.45 15.68; 1.63 6.71 38.31; -1.94 1.37 37.38; -0.15 8.49 36.45; 1.63 6.68 35.71; -0.15 6.60 34.74; -0.15 8.39 33.75; 1.63 6.60 33.14; -1.94 1.26 32.13; -3.72 1.25 31.12; 1.62 6.60 30.56; -0.16 6.59 29.54; -3.73 1.25 28.51; 1.62 6.59 27.97; -1.95 1.24 26.95; -3.73 1.23 25.92; 1.62 6.58 25.39; -0.16 6.58 24.36; -3.74 1.23 23.32; 1.62 6.58 22.82; -1.94 1.22 21.78; -0.16 8.39 20.74; 1.64 6.59 20.26; -0.08 6.69 19.09; -3.32 1.35 18.22; 1.69 6.54 17.66; -1.72 1.26 16.61; -0.16 8.32 15.72; -2.53 1.60 6.00; 0.15 6.94 6.77; 1.48 7.39 8.47; -0.29 8.28 9.32; -2.52 1.60 11.00; 0.15 6.94 11.82; 1.48 7.39 13.49; -0.28 8.29 14.27; -0.74 5.16 6.00; -1.64 3.38 6.77; -0.30 3.83 8.47; -2.08 4.72 9.33; -0.75 5.16 11.00; -1.63 3.38 11.85; -0.31 3.78 13.52; -2.00 4.72 14.26; -1.63 7.83 6.00; -2.53 6.05 6.77; -1.19 6.50 8.47; -2.98 7.39 9.32; -1.64 7.83 10.98; -2.54 6.06 11.86; -1.20 6.50 13.46; -2.84 7.49 14.22; -6.09 3.38 6.00; -3.42 8.72 6.77; -2.08 9.17 8.47; -3.86 10.07 9.32; -6.09 3.40 11.02; -3.42 8.73 11.82; -2.07 9.20 13.46; -3.92 9.96 14.30; -3.42 4.27 6.00; -4.31 2.49 6.77; -2.97 2.93 8.47; -4.75 3.83 9.33; -3.42 4.28 11.02; -4.29 2.50 11.85; -2.98 2.98 13.52; -4.76 3.74 14.48; -4.31 6.94 6.00; -5.20 5.16 6.77; -3.86 5.61 8.47; -5.64 6.50 9.33; -4.31 6.93 11.02; -5.20 5.17 11.96; -3.85 5.64 13.69; 1.46 3.05 14.45; 1.93 6.05 6.00; 1.04 4.27 6.77; -4.75 8.28 8.47; 0.59 5.61 9.32; 1.93 6.06 11.00; 1.04 4.27 11.87; -4.76 8.24 13.50; 0.54 5.62 14.28; 0.15 2.49 6.00; -0.74 0.70 6.77; -6.54 4.72 8.47; -1.19 2.04 9.33; 0.16 2.48 11.03; -0.72 0.70 11.88; -6.56 4.72 13.70; -1.33 2.02 14.25"}, "run_times": ["structure search with the learned potential PET-MAD and D3 (199 atoms): 434 s on 16 vCPUs (AMD EPYC).", "r²SCAN+rVV10 relaxation of the stack in our DFT code (199 atoms): 2,286 s on 32 vCPUs (AMD EPYC).", "r²SCAN+rVV10 gating of the stack with frozen ions in our DFT code (199 atoms): 1,312 s on 32 vCPUs (AMD EPYC).", "r²SCAN+rVV10 gating of the stack with relaxed ions in our DFT code (199 atoms): 19,401 s on 60 vCPUs (Intel Xeon).", "r²SCAN+rVV10 dielectric response of the bulk crystal in our DFT code (6 atoms): 34 s on 16 vCPUs (AMD EPYC)."]}